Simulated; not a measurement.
{"formula": "PtAlCrO6", "space_group": "P4_2nm", "property": "plasma frequency and Fermi velocity", "method": {"name": "r²SCAN", "program": "The DFT code and BoltzTraP2 26.3.1", "known_error": "In our tests on 28 metals, its plasma frequencies missed the measured ones by 13% in the median and were mostly too high, most of all in the magnets Fe and FeSn, at 1.7 and 2.6 times the measured."}, "notes": ["BoltzTraP2 interpolated the bands from 726 irreducible k-points. The sums over the Fermi surface are at 300 K, without spin–orbit coupling. The plasma frequency is Drude's, unscreened. All electrons are taken to have one mean free path λ, which isn't calculated. Correlations that make electrons heavier are left out.", "These are the figures of the magnetic order that is given, and can change much with that order.", "The remaining notes are on the crystal's structure and ground state.", "Without a U, r²SCAN can turn an insulating oxide or halide with moments into a metal.", "r²SCAN can give a metal moments that are too large, or that the real one lacks, and can choose the wrong order."], "caution": "Some of these results are doubtful; see the notes after them.", "structure": {"cell": {"a": 4.428, "c": 8.872}, "sites": [["Pt", "2a", 0, 0, 0], ["Al", "2a", 0, 0, 0.3329], ["Cr", "2a", 0, 0, 0.6645], ["O", "4c", 0.1883, 0.1883, 0.499], ["O", "4c", 0.1996, 0.1996, 0.173], ["O", "4c", 0.1983, 0.1983, 0.8255]], "relaxed_in": "r²SCAN", "starting_structure": "a calculated one from the Alexandria database"}, "values": {"plasma_frequency_eV": 0.65, "rms_fermi_velocity_1e5_m_per_s": 1.55, "resistivity_times_mean_free_path_1e-16_ohm_m2": 204, "lowest_plasma_frequency_eV": 0.31, "highest_plasma_frequency_eV": 0.76, "resistivity_times_mean_free_path_along_best_axis_1e-16_ohm_m2": 154, "resistivity_times_mean_free_path_along_worst_axis_1e-16_ohm_m2": 589, "spin_polarisation_of_current_percent": 100}, "ground_state": {"method": "r²SCAN", "program": "dft", "energy_above_hull_meV_per_atom": 21, "magnetic_order": "ferromagnetic"}, "notes_on_the_results": {"notes": ["The plasma frequency is 0.76 eV in the ab plane and 0.31 along c, with a root mean square of 0.65.", "The resistivity times λ is 154 × 10⁻¹⁶ Ω m² in the ab plane and 589 along c, with a harmonic mean of 204.", "The mean plasma frequency is 0.65 eV for the majority spin and 0.00 eV for the minority spin, which add in squares. In these sums the two spins have 0.06 and 0.00 states per eV and atom. With one relaxation time, the current's spin polarisation is 100%, in favour of the majority spin.", "In this method it has few carriers, whose number rests on a slight overlap of the bands, so these figures are only rough."]}, "run_times": {"this_property": ["r²SCAN single point with band energies, 8 runs (18 atoms, 512 k-points, spin-polarised): from 32 s (bands at 56 k-points) to 60 s (bands at 320 k-points) on 16 vCPUs (AMD EPYC), summing to 6.5 min.", "BoltzTraP2, band interpolation and Boltzmann transport, 4 runs (18 atoms, 7 bands): from 3 s (56 irreducible k-points) to 5 s (726 irreducible k-points) on 4 vCPUs, summing to 14 s.", "Together these used 1.8 vCPU-hours."]}}